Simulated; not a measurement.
{"formula": "KMnF4", "space_group": "P2_1/c", "property": "infrared spectrum", "method": {"name": "r²SCAN+U (U = 1.7 eV on Mn), from the harmonic vibrations at Γ and the Born charges, with those charges from Berry phases, and with the electronic permittivity in HSE06", "program": "dft", "known_error": "In our tests of r²SCAN on 200 measured infrared and Raman lines of 41 crystals, half of the frequencies were within 1.6% and nine in ten within 7%, soft ones worst, but no intensity was compared with a measurement; none of those tests was on a magnet."}, "notes": ["In our tests HSE06's electronic permittivity was 5% below the measured one in MnO, and 7 to 25% below PBEsol+U's in four oxides.", "By symmetry, the optical modes are 15Ag + 15Bg, seen in Raman spectra alone; and 20Au + 19Bu, seen in infrared spectra alone.", "Only a few kinds of bond are examined in naming a mode's motion, so it may also stretch others.", "The lines are at their harmonic, transverse frequencies. Stability away from Γ wasn't calculated. Intensities are areas, averaged over directions and for a mole of the formula as it's written. A relative one has the largest as 100, and is null where symmetry forbids the line. Brackets give the direction of the field that is absorbed. Only the main shares of the kinetic energy are given.", "The remaining notes are on the crystal's structure and ground state.", "In our tests on five chlorides and bromides, the gap in r²SCAN with a U was up to 1.5 eV too narrow. We have tested no fluoride, whose gap may be several eV too narrow.", "r²SCAN+U can choose the wrong magnetic order, or give one to a crystal that really has none."], "caution": "Some of these results are doubtful; see the notes after them.", "values": {"infrared_active_lines": 39, "strongest_line_cm-1": 637, "its_intensity_km_per_mol": 351, "total_intensity_km_per_mol": 1492, "highest_polar_longitudinal_frequency_cm-1": 712, "lines": [{"frequency_cm-1": 29, "symmetry": "Bg", "relative_intensity": null, "raman_active": true, "kinetic_energy": "F 95%"}, {"frequency_cm-1": 69, "symmetry": "Au (∥ b)", "relative_intensity": 2, "raman_active": false, "kinetic_energy": "K 48%, F 33%, Mn 19%"}, {"frequency_cm-1": 79, "symmetry": "Au (∥ b)", "relative_intensity": 0, "raman_active": false, "kinetic_energy": "F 58%, Mn 41%"}, {"frequency_cm-1": 82, "symmetry": "Ag", "relative_intensity": null, "raman_active": true, "kinetic_energy": "K 84%, F 16%"}, {"frequency_cm-1": 88, "symmetry": "Bu (⊥ b)", "relative_intensity": 0, "raman_active": false, "kinetic_energy": "F 51%, Mn 47%"}, {"frequency_cm-1": 93, "symmetry": "Ag", "relative_intensity": null, "raman_active": true, "kinetic_energy": "K 93%"}, {"frequency_cm-1": 107, "symmetry": "Bu (⊥ b)", "relative_intensity": 8, "raman_active": false, "kinetic_energy": "K 56%, F 28%, Mn 17%"}, {"frequency_cm-1": 108, "symmetry": "Au (∥ b)", "relative_intensity": 0, "raman_active": false, "kinetic_energy": "F 55%, Mn 42%"}, {"frequency_cm-1": 112, "symmetry": "Bg", "relative_intensity": null, "raman_active": true, "kinetic_energy": "K 81%, F 19%"}, {"frequency_cm-1": 117, "symmetry": "Bu (⊥ b)", "relative_intensity": 9, "raman_active": false, "kinetic_energy": "K 66%, F 24%"}, {"frequency_cm-1": 119, "symmetry": "Au (∥ b)", "relative_intensity": 4, "raman_active": false, "kinetic_energy": "K 43%, F 35%, Mn 22%"}, {"frequency_cm-1": 121, "symmetry": "Ag", "relative_intensity": null, "raman_active": true, "kinetic_energy": "K 75%, F 25%"}, {"frequency_cm-1": 121, "symmetry": "Au (∥ b)", "relative_intensity": 0, "raman_active": false, "kinetic_energy": "K 79%"}, {"frequency_cm-1": 127, "symmetry": "Au (∥ b)", "relative_intensity": 2, "raman_active": false, "kinetic_energy": "K 68%, F 26%"}, {"frequency_cm-1": 130, "symmetry": "Bg", "relative_intensity": null, "raman_active": true, "kinetic_energy": "F 63%, K 37%"}, {"frequency_cm-1": 130, "symmetry": "Bu (⊥ b)", "relative_intensity": 3, "raman_active": false, "kinetic_energy": "F 53%, Mn 26%, K 21%"}, {"frequency_cm-1": 133, "symmetry": "Ag", "relative_intensity": null, "raman_active": true, "kinetic_energy": "F 89%"}, {"frequency_cm-1": 139, "symmetry": "Ag", "relative_intensity": null, "raman_active": true, "kinetic_energy": "F 97%"}, {"frequency_cm-1": 144, "symmetry": "Bu (⊥ b)", "relative_intensity": 4, "raman_active": false, "kinetic_energy": "K 56%, F 32%"}, {"frequency_cm-1": 145, "symmetry": "Bg", "relative_intensity": null, "raman_active": true, "kinetic_energy": "F 65%, K 35%"}, {"frequency_cm-1": 150, "symmetry": "Bg", "relative_intensity": null, "raman_active": true, "kinetic_energy": "F 63%, K 37%"}, {"frequency_cm-1": 155, "symmetry": "Ag", "relative_intensity": null, "raman_active": true, "kinetic_energy": "F 91%"}, {"frequency_cm-1": 160, "symmetry": "Au (∥ b)", "relative_intensity": 0, "raman_active": false, "kinetic_energy": "F 80%, Mn 15%"}, {"frequency_cm-1": 163, "symmetry": "Bu (⊥ b)", "relative_intensity": 10, "raman_active": false, "kinetic_energy": "F 58%, K 28%"}, {"frequency_cm-1": 165, "symmetry": "Ag", "relative_intensity": null, "raman_active": true, "kinetic_energy": "F 94%"}, {"frequency_cm-1": 168, "symmetry": "Bg", "relative_intensity": null, "raman_active": true, "kinetic_energy": "K 51%, F 49%"}, {"frequency_cm-1": 174, "symmetry": "Bg", "relative_intensity": null, "raman_active": true, "kinetic_energy": "F 61%, K 39%"}, {"frequency_cm-1": 174, "symmetry": "Ag", "relative_intensity": null, "raman_active": true, "kinetic_energy": "F 90%"}, {"frequency_cm-1": 176, "symmetry": "Au (∥ b)", "relative_intensity": 0, "raman_active": false, "kinetic_energy": "F 72%, K 18%"}, {"frequency_cm-1": 179, "symmetry": "Bu (⊥ b)", "relative_intensity": 0, "raman_active": false, "kinetic_energy": "F 89%"}, {"frequency_cm-1": 190, "symmetry": "Bg", "relative_intensity": null, "raman_active": true, "kinetic_energy": "F 87%"}, {"frequency_cm-1": 191, "symmetry": "Bu (⊥ b)", "relative_intensity": 0, "raman_active": false, "kinetic_energy": "F 70%, Mn 25%"}, {"frequency_cm-1": 194, "symmetry": "Au (∥ b)", "relative_intensity": 5, "raman_active": false, "kinetic_energy": "F 51%, Mn 39%"}, {"frequency_cm-1": 197, "symmetry": "Ag", "relative_intensity": null, "raman_active": true, "kinetic_energy": "F 91%"}, {"frequency_cm-1": 203, "symmetry": "Au (∥ b)", "relative_intensity": 0, "raman_active": false, "kinetic_energy": "F 77%, Mn 22%"}, {"frequency_cm-1": 207, "symmetry": "Bu (⊥ b)", "relative_intensity": 4, "raman_active": false, "kinetic_energy": "F 56%, Mn 30%"}, {"frequency_cm-1": 227, "symmetry": "Bg", "relative_intensity": null, "raman_active": true, "kinetic_energy": "F 99%"}, {"frequency_cm-1": 237, "symmetry": "Bu (⊥ b)", "relative_intensity": 2, "raman_active": false, "kinetic_energy": "F 65%, Mn 35%"}, {"frequency_cm-1": 237, "symmetry": "Au (∥ b)", "relative_intensity": 20, "raman_active": false, "kinetic_energy": "F 59%, Mn 41%"}, {"frequency_cm-1": 244, "symmetry": "Au (∥ b)", "relative_intensity": 29, "raman_active": false, "kinetic_energy": "F 66%, Mn 32%"}, {"frequency_cm-1": 247, "symmetry": "Bu (⊥ b)", "relative_intensity": 45, "raman_active": false, "kinetic_energy": "F 55%, Mn 45%"}, {"frequency_cm-1": 263, "symmetry": "Bu (⊥ b)", "relative_intensity": 2, "raman_active": false, "kinetic_energy": "F 87%"}, {"frequency_cm-1": 268, "symmetry": "Au (∥ b)", "relative_intensity": 1, "raman_active": false, "kinetic_energy": "F 78%, Mn 22%"}, {"frequency_cm-1": 280, "symmetry": "Au (∥ b)", "relative_intensity": 0, "raman_active": false, "kinetic_energy": "F 86%"}, {"frequency_cm-1": 282, "symmetry": "Bu (⊥ b)", "relative_intensity": 0, "raman_active": false, "kinetic_energy": "F 74%, Mn 24%"}, {"frequency_cm-1": 293, "symmetry": "Bg", "relative_intensity": null, "raman_active": true, "kinetic_energy": "F 100%"}, {"frequency_cm-1": 296, "symmetry": "Ag", "relative_intensity": null, "raman_active": true, "kinetic_energy": "F 100%"}, {"frequency_cm-1": 299, "symmetry": "Ag", "relative_intensity": null, "raman_active": true, "kinetic_energy": "F 100%"}, {"frequency_cm-1": 302, "symmetry": "Bg", "relative_intensity": null, "raman_active": true, "kinetic_energy": "F 100%"}, {"frequency_cm-1": 318, "symmetry": "Au (∥ b)", "relative_intensity": 2, "raman_active": false, "kinetic_energy": "F 72%, Mn 28%"}, {"frequency_cm-1": 325, "symmetry": "Bu (⊥ b)", "relative_intensity": 7, "raman_active": false, "kinetic_energy": "F 72%, Mn 27%"}, {"frequency_cm-1": 330, "symmetry": "Bu (⊥ b)", "relative_intensity": 2, "raman_active": false, "kinetic_energy": "F 68%, Mn 32%"}, {"frequency_cm-1": 335, "symmetry": "Au (∥ b)", "relative_intensity": 0, "raman_active": false, "kinetic_energy": "F 64%, Mn 36%", "motion": "stretches Mn–F"}, {"frequency_cm-1": 346, "symmetry": "Ag", "relative_intensity": null, "raman_active": true, "kinetic_energy": "F 100%", "motion": "stretches Mn–F"}, {"frequency_cm-1": 422, "symmetry": "Bg", "relative_intensity": null, "raman_active": true, "kinetic_energy": "F 99%", "motion": "stretches Mn–F"}, {"frequency_cm-1": 444, "symmetry": "Bg", "relative_intensity": null, "raman_active": true, "kinetic_energy": "F 99%", "motion": "stretches Mn–F"}, {"frequency_cm-1": 455, "symmetry": "Ag", "relative_intensity": null, "raman_active": true, "kinetic_energy": "F 100%", "motion": "stretches Mn–F"}, {"frequency_cm-1": 509, "symmetry": "Au (∥ b)", "relative_intensity": 60, "raman_active": false, "kinetic_energy": "F 59%, Mn 41%", "motion": "stretches Mn–F"}, {"frequency_cm-1": 517, "symmetry": "Bu (⊥ b)", "relative_intensity": 11, "raman_active": false, "kinetic_energy": "F 56%, Mn 44%", "motion": "stretches Mn–F"}, {"frequency_cm-1": 530, "symmetry": "Bu (⊥ b)", "relative_intensity": 68, "raman_active": false, "kinetic_energy": "F 61%, Mn 39%", "motion": "stretches Mn–F"}, {"frequency_cm-1": 536, "symmetry": "Au (∥ b)", "relative_intensity": 1, "raman_active": false, "kinetic_energy": "F 58%, Mn 42%", "motion": "stretches Mn–F"}, {"frequency_cm-1": 549, "symmetry": "Bg", "relative_intensity": null, "raman_active": true, "kinetic_energy": "F 100%", "motion": "stretches Mn–F"}, {"frequency_cm-1": 551, "symmetry": "Bg", "relative_intensity": null, "raman_active": true, "kinetic_energy": "F 100%", "motion": "stretches Mn–F"}, {"frequency_cm-1": 553, "symmetry": "Ag", "relative_intensity": null, "raman_active": true, "kinetic_energy": "F 100%", "motion": "stretches Mn–F"}, {"frequency_cm-1": 556, "symmetry": "Ag", "relative_intensity": null, "raman_active": true, "kinetic_energy": "F 100%", "motion": "stretches Mn–F"}, {"frequency_cm-1": 606, "symmetry": "Bu (⊥ b)", "relative_intensity": 10, "raman_active": false, "kinetic_energy": "F 56%, Mn 43%", "motion": "stretches Mn–F"}, {"frequency_cm-1": 618, "symmetry": "Au (∥ b)", "relative_intensity": 1, "raman_active": false, "kinetic_energy": "F 56%, Mn 44%", "motion": "stretches Mn–F"}, {"frequency_cm-1": 626, "symmetry": "Au (∥ b)", "relative_intensity": 9, "raman_active": false, "kinetic_energy": "F 57%, Mn 43%", "motion": "stretches Mn–F"}, {"frequency_cm-1": 637, "symmetry": "Bu (⊥ b)", "relative_intensity": 100, "raman_active": false, "kinetic_energy": "F 56%, Mn 44%", "motion": "stretches Mn–F"}]}, "structure": {"cell": {"a": 5.753, "b": 7.673, "c": 7.731, "beta": 90.62}, "sites": [["K", "4e", 0.4867, 0.1932, 0.2466], ["Mn", "2a", 0, 0, 0], ["Mn", "2c", 0, 0, 0.5], ["F", "4e", 0.0978, 0.5205, 0.2332], ["F", "4e", 0.1214, 0.2305, 0.0018], ["F", "4e", 0.2907, 0.5624, 0.9338], ["F", "4e", 0.2896, 0.5785, 0.5555]], "relaxed_in": "r²SCAN+U (U = 1.7 eV on Mn)", "starting_structure": "a measured one from the Crystallography Open Database"}, "ground_state": {"method": "r²SCAN+U", "program": "dft", "energy_above_hull_meV_per_atom": 0, "magnetic_order": "ferromagnetic", "kind_of_order_is_decided_in_this_method": false}, "notes_on_the_results": {"notes": ["The Born charges, as means over directions and each element's atoms, are 1.24 for K, 3.02 for Mn and −1.07 for F. A line's dipole needn't follow from the mean Born charges, since their principal values run from −2.03 to −0.62 for F.", "The lowest vibration at Γ, at 29 cm⁻¹, is too near zero to tell whether the crystal would distort.", "The remaining notes are on the crystal's structure and ground state.", "The magnetic order is undecided, since the lowest states are too close to rank with confidence."]}, "run_times": {"this_property": ["r²SCAN+U finite-difference Γ-point phonons with their ground state (24 atoms, 48 k-points, spin-polarised): 7.2 min on 16 vCPUs (AMD EPYC).", "r²SCAN+U single point with Berry-phase polarisation, 37 runs (24 atoms, 80 k-points, spin-polarised): 17 s to 1.9 min each on 16 vCPUs, summing to 22 min.", "HSE06 single point (24 atoms, 16 k-points, spin-polarised): 3.2 min on 16 vCPUs (AMD EPYC).", "HSE06 DFPT permittivity and Born charges with their ground state (24 atoms, 16 k-points, further k-points of its own for the field's response, spin-polarised): 4.1 min on 32 vCPUs (AMD EPYC).", "Together these used 11 vCPU-hours."]}}